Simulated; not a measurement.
{"title": "The residual resistivity of Ir (fcc) with Ge on sites of Ir, 2.9 for each 100 of all its sites", "composition, at.%": {"Ir": 97.1, "Ge": 2.9}, "the perfect crystal": "Ir (fcc), Fm-3m (225)", "series": ["The residual resistivity of Ir (fcc) with Ge on sites of Ir", "The residual resistivity of Ir (fcc) with defects, about 3 for each 100 of all the crystal's sites", "The residual resistivity of metals with Ge on sites of the host, about 3 for each 100 of all the crystal's sites"], "method": "The Kubo–Greenwood formula, summed by our own script on the levels and velocities of plane-wave PAW DFT in VASP 6.6.1, in r²SCAN, PBEsol and LDA, all on structures that PBEsol relaxed at 400 eV on 2×2×2 k-points. Each method has one self-consistent run on each cell, on 8 other inequivalent k-points, at 400 eV, with a Gaussian smearing of 0.1 eV and the PBE PAW datasets Ge and Ir. The runs have no spin, and no moments were tried. A periodic cell conducts perfectly by itself, so each one's conductivity, as a mean over directions, was summed with an added scattering rate η of 0.1 to 0.5 eV (a Lorentzian's half width), and fitted to 1/(ρ + aη) + cη. The result is the cells' mean ρ, and the extrapolation is our own. The atoms are at rest, so it leaves out phonons, as well as grain boundaries, surfaces, spin–orbit coupling and localisation beyond the cell.", "structures found by": "Three supercells of different shapes each had 208 Ir sites. In each, 6 random Ir atoms were replaced by Ge. Each cell was shaken and relaxed on the learned potential PET-MAD, and PBEsol then relaxed its atoms and its cell. The disorder is frozen in, and wasn't annealed. We didn't calculate whether the crystal would hold so much, or would hold it in this form, so a real film may instead have other defects, clusters or a second phase.", "our tests": "We compared about 680 of our results with about 3 defects for each 100 sites, in PBEsol, with the dilute limit by another method and program, which they needn't match exactly. In hosts with ample carriers, about 530 defects with no spin gave a median of 0.99 times that limit, with four fifths between 0.78 and 1.22 times, and all between 0.3 and 2.5. Another 70 weak scatterers, whose limit is under 5 µΩ·cm, gave 0.8 to 2.3 times, and 34 that were run with spin 0.2 to 1.9. In semimetals and other hosts with few carriers, 46 gave 0.1 to 3.3 times. That leaves out the cases that we call unresolved and ten whose guests lay in another place, and no larger amount was compared. The functionals share these errors, so their spread is no bound on them.", "lab check": "This method narrowly passed its lab check on crystals. r²SCAN (or PBEsol, for three with moments) was off by a factor of 1.32 on average, where our limit for passing is 1.35, against the measured residual resistivities of 21 crystals with 2 to 26% of vacancies or solutes. It gave 0.6 to 1.3 times the measured value, but 3.5 times for one nitride whose perfect crystal is unstable. It put in the right order all ten pairs that differ only in amount, and whose measured values differ by over 20%. None had interstitials or exchanged atoms, and none was of NiAl, TiN, Ru, Mo, Rh or Ir.", "results": {"r²SCAN": {"the residual resistivity, in µΩ·cm": 12.1, "the same from each cell alone, µΩ·cm": [11.0, 13.0, 12.3], "the same from η of 0.2 to 0.6 eV, µΩ·cm": 12.7, "the same for the perfect crystal, which should give zero, µΩ·cm": 0.1, "states at the Fermi level, per eV and atom": 0.84, "the perfect crystal's states there": 0.81}, "PBEsol": {"the residual resistivity, in µΩ·cm": 12.4, "the same from each cell alone, µΩ·cm": [11.4, 12.9, 12.9], "the same from η of 0.2 to 0.6 eV, µΩ·cm": 13.0, "the same for the perfect crystal, which should give zero, µΩ·cm": 0.1, "states at the Fermi level, per eV and atom": 0.88, "the perfect crystal's states there": 0.84}, "LDA": {"the residual resistivity, in µΩ·cm": 12.2, "the same from each cell alone, µΩ·cm": [11.2, 12.8, 12.7], "the same from η of 0.2 to 0.6 eV, µΩ·cm": 12.9, "the same for the perfect crystal, which should give zero, µΩ·cm": 0.1, "states at the Fermi level, per eV and atom": 0.88, "the perfect crystal's states there": 0.84}}, "the methods' range, as % of their mean": 2, "the resistivity over the number of defects for each 100 of all the sites, µΩ·cm": {"r²SCAN": 4.2, "PBEsol": 4.3, "LDA": 4.2}, "each element's rough share of the states at the Fermi level within the atoms' spheres, in r²SCAN, %": {"Ir": 100, "Ge": 0}, "the relaxed cells, in PBEsol": {"density, g/cm³": 22.2, "the perfect crystal's density, g/cm³": 22.6, "swelling over the perfect crystal with as many sites, % by volume (unsure by 0.5 points or more)": 0.1, "the largest principal strain of any cell against the perfect crystal, at equal volumes, % (unsure by up to 2 points)": 0.1, "rms move of the atoms from their sites, Å": 0.02, "shortest and typical distance from an atom of the first element to the nearest of the second, Å": {"Ge–Ge": [2.9, 4.5], "Ge–Ir": [2.61, 2.67], "Ir–Ir": [2.67, 2.7]}}, "the first cell": {"vectors, Å": [[3.832, -9.588, 9.589], [3.83, -7.673, -11.509], [13.418, 5.757, 0.003]], "atoms, Å": [["Ge", 15.33, -0.01, -3.85], ["Ge", 11.51, -7.67, 7.68], ["Ge", 3.83, -1.98, -1.99], ["Ge", 11.48, 1.93, 1.92], ["Ge", 3.84, 0.15, -0.01], ["Ge", 3.82, -1.99, 1.99], ["Ir", 17.27, -3.83, -9.58], ["Ir", 17.26, -5.77, -7.66], ["Ir", 17.25, -7.67, -5.75], ["Ir", 15.33, -11.5, -3.84], ["Ir", 17.25, -9.59, -3.83], ["Ir", 19.17, -7.68, -3.83], ["Ir", 15.34, -13.39, -1.91], ["Ir", 17.25, -11.51, -1.92], ["Ir", 19.17, -9.59, -1.91], ["Ir", 11.51, -5.74, -9.59], ["Ir", 13.41, -3.83, -9.59], ["Ir", 15.34, -1.92, -9.59], ["Ir", 9.59, -9.59, -7.66], ["Ir", 11.51, -7.67, -7.66], ["Ir", 13.41, -5.75, -7.66], ["Ir", 15.35, -3.85, -7.69], ["Ir", 9.58, -11.51, -5.76], ["Ir", 11.51, -9.59, -5.75], ["Ir", 13.41, -7.67, -5.76], ["Ir", 15.33, -5.75, -5.76], ["Ir", 17.24, -3.83, -5.75], ["Ir", 9.58, -13.42, -3.84], ["Ir", 11.49, -11.5, -3.83], ["Ir", 13.41, -9.59, -3.84], ["Ir", 15.33, -7.67, -3.84], ["Ir", 17.25, -5.76, -3.83], ["Ir", 9.56, -15.32, -1.92], ["Ir", 11.5, -13.42, -1.92], ["Ir", 13.41, -11.51, -1.92], ["Ir", 15.33, -9.58, -1.92], ["Ir", 17.25, -7.67, -1.92], ["Ir", 15.33, -11.49, 0.01], ["Ir", 17.26, -9.59, 0.0], ["Ir", 19.17, -7.67, 0.01], ["Ir", 5.79, -7.7, -9.62], ["Ir", 7.66, -5.75, -9.56], ["Ir", 9.59, -3.83, -9.58], ["Ir", 5.73, -9.59, -7.65], ["Ir", 7.68, -7.67, -7.67], ["Ir", 9.59, -5.75, -7.67], ["Ir", 11.5, -3.83, -7.67], ["Ir", 13.42, -1.92, -7.67], ["Ir", 15.33, 0.0, -7.66], ["Ir", 5.75, -11.52, -5.75], ["Ir", 7.67, -9.58, -5.76], ["Ir", 9.58, -7.67, -5.75], ["Ir", 11.5, -5.75, -5.74], ["Ir", 13.42, -3.83, -5.76], ["Ir", 15.34, -1.91, -5.75], ["Ir", 7.65, -11.5, -3.85], ["Ir", 9.59, -9.6, -3.84], ["Ir", 11.5, -7.67, -3.83], ["Ir", 13.42, -5.75, -3.84], ["Ir", 15.34, -3.83, -3.84], ["Ir", 7.66, -13.41, -1.92], ["Ir", 9.58, -11.51, -1.92], ["Ir", 11.5, -9.58, -1.91], ["Ir", 13.41, -7.67, -1.92], ["Ir", 15.33, -5.75, -1.92], ["Ir", 17.25, -3.84, -1.91], ["Ir", 7.67, -15.35, 0.0], ["Ir", 9.58, -13.42, 0.0], ["Ir", 11.5, -11.5, 0.0], ["Ir", 13.42, -9.59, 0.0], ["Ir", 15.33, -7.67, 0.0], ["Ir", 17.26, -5.76, 0.0], ["Ir", 13.41, -11.5, 1.92], ["Ir", 15.33, -9.59, 1.9], ["Ir", 17.24, -7.67, 1.92], ["Ir", 3.83, -7.67, -7.67], ["Ir", 5.76, -5.76, -7.69], ["Ir", 7.67, -3.82, -7.66], ["Ir", 5.75, -7.67, -5.75], ["Ir", 7.66, -5.75, -5.75], ["Ir", 9.59, -3.83, -5.75], ["Ir", 11.5, -1.91, -5.75], ["Ir", 13.41, 0.0, -5.76], ["Ir", 5.75, -9.6, -3.84], ["Ir", 7.67, -7.67, -3.84], ["Ir", 9.6, -5.75, -3.84], ["Ir", 11.49, -3.83, -3.83], ["Ir", 13.42, -1.92, -3.84], ["Ir", 5.75, -11.52, -1.92], ["Ir", 7.67, -9.59, -1.92], ["Ir", 9.57, -7.66, -1.92], ["Ir", 11.5, -5.75, -1.92], ["Ir", 13.41, -3.83, -1.92], ["Ir", 15.33, -1.93, -1.91], ["Ir", 7.67, -11.5, 0.0], ["Ir", 9.58, -9.59, 0.0], ["Ir", 11.49, -7.66, 0.0], ["Ir", 13.42, -5.75, 0.0], ["Ir", 15.33, -3.84, 0.01], ["Ir", 7.67, -13.43, 1.92], ["Ir", 9.58, -11.51, 1.92], ["Ir", 11.49, -9.58, 1.92], ["Ir", 13.41, -7.67, 1.92], ["Ir", 15.34, -5.75, 1.92], ["Ir", 17.25, -3.82, 1.92], ["Ir", 13.42, -9.58, 3.84], ["Ir", 15.33, -7.67, 3.83], ["Ir", 17.25, -5.76, 3.83], ["Ir", 3.85, -5.76, -5.78], ["Ir", 5.75, -3.84, -5.75], ["Ir", 7.68, -1.93, -5.78], ["Ir", 3.84, -7.67, -3.83], ["Ir", 5.74, -5.75, -3.84], ["Ir", 7.66, -3.84, -3.84], ["Ir", 9.57, -1.92, -3.83], ["Ir", 11.5, -0.01, -3.83], ["Ir", 13.4, 1.92, -3.84], ["Ir", 5.75, -7.67, -1.92], ["Ir", 7.66, -5.76, -1.92], ["Ir", 9.57, -3.83, -1.92], ["Ir", 11.5, -1.93, -1.92], ["Ir", 13.4, -0.01, -1.91], ["Ir", 5.75, -9.6, 0.0], ["Ir", 7.67, -7.68, 0.0], ["Ir", 9.58, -5.74, 0.0], ["Ir", 11.49, -3.83, 0.0], ["Ir", 13.41, -1.93, 0.0], ["Ir", 15.32, -0.01, 0.0], ["Ir", 5.75, -11.5, 1.91], ["Ir", 7.67, -9.59, 1.92], ["Ir", 9.58, -7.66, 1.92], ["Ir", 11.5, -5.75, 1.92], ["Ir", 13.42, -3.84, 1.92], ["Ir", 15.34, -1.93, 1.92], ["Ir", 7.67, -11.51, 3.84], ["Ir", 9.58, -9.59, 3.83], ["Ir", 11.5, -7.66, 3.84], ["Ir", 13.42, -5.75, 3.84], ["Ir", 15.34, -3.83, 3.84], ["Ir", 13.42, -7.67, 5.75], ["Ir", 15.34, -5.74, 5.77], ["Ir", 17.26, -3.83, 5.75], ["Ir", 5.75, -13.42, 3.83], ["Ir", 3.83, -3.85, -3.85], ["Ir", 5.77, -1.92, -3.85], ["Ir", 7.67, -0.01, -3.87], ["Ir", 3.83, -5.76, -1.92], ["Ir", 5.75, -3.83, -1.91], ["Ir", 7.65, -1.91, -1.91], ["Ir", 9.58, -0.01, -1.92], ["Ir", 11.49, 1.92, -1.91], ["Ir", 13.42, 3.83, -1.92], ["Ir", 3.84, -7.67, 0.0], ["Ir", 5.76, -5.75, 0.01], ["Ir", 7.66, -3.82, 0.0], ["Ir", 9.57, -1.92, 0.0], ["Ir", 11.49, 0.0, 0.01], ["Ir", 13.4, 1.91, 0.01], ["Ir", 5.76, -7.67, 1.92], ["Ir", 7.66, -5.76, 1.91], ["Ir", 9.58, -3.83, 1.92], ["Ir", 11.5, -1.91, 1.93], ["Ir", 13.41, -0.01, 1.92], ["Ir", 5.75, -9.59, 3.84], ["Ir", 7.66, -7.67, 3.83], ["Ir", 9.59, -5.74, 3.83], ["Ir", 11.5, -3.83, 3.83], ["Ir", 13.42, -1.92, 3.84], ["Ir", 15.33, 0.0, 3.85], ["Ir", 5.73, -11.53, 5.74], ["Ir", 7.68, -9.59, 5.76], ["Ir", 9.58, -7.66, 5.73], ["Ir", 11.5, -5.75, 5.75], ["Ir", 13.42, -3.84, 5.75], ["Ir", 15.33, -1.92, 5.76], ["Ir", 13.42, -5.74, 7.67], ["Ir", 15.35, -3.82, 7.67], ["Ir", 1.9, -3.85, -1.91], ["Ir", 5.82, 0.05, -1.96], ["Ir", 3.81, -3.88, 0.0], ["Ir", 5.56, -1.81, -0.01], ["Ir", 7.65, -0.01, 0.01], ["Ir", 9.57, 1.92, 0.0], ["Ir", 11.51, 3.85, 0.0], ["Ir", 3.83, -5.76, 1.92], ["Ir", 5.75, -3.83, 1.91], ["Ir", 7.64, -1.93, 1.92], ["Ir", 9.59, 0.0, 1.92], ["Ir", 3.84, -7.67, 3.83], ["Ir", 5.74, -5.75, 3.84], ["Ir", 7.66, -3.84, 3.84], ["Ir", 9.57, -1.91, 3.83], ["Ir", 11.5, 0.0, 3.85], ["Ir", 5.76, -7.68, 5.76], ["Ir", 7.67, -5.74, 5.74], ["Ir", 9.58, -3.84, 5.75], ["Ir", 11.5, -1.92, 5.76], ["Ir", 5.77, -9.61, 7.68], ["Ir", 7.69, -7.67, 7.67], ["Ir", 9.58, -5.74, 7.67], ["Ir", 1.9, -1.93, 0.0], ["Ir", 5.77, 1.95, 0.02], ["Ir", 1.9, -3.85, 1.92], ["Ir", 5.79, 0.03, 1.95], ["Ir", 3.83, -3.85, 3.85], ["Ir", 3.84, -5.77, 5.77], ["Ir", 3.83, -7.67, 7.67], ["Ir", 0.02, 0.0, 0.0]]}, "run_times": ["relaxations with the learned potential PET-MAD, and not DFT, 4 runs (208 atoms): 27 to 33 s each on 4 vCPUs (AMD EPYC).", "PBEsol relaxation, in VASP, 4 runs (208 atoms): 1,807 to 3,217 s each on 32 vCPUs (AMD EPYC).", "r²SCAN single point with optical matrix elements, in VASP, 6 runs (208 atoms): 3,081 to 7,473 s each on 32 vCPUs (AMD EPYC, Intel Xeon).", "PBEsol single point with optical matrix elements, in VASP, 6 runs (208 atoms): 2,370 to 7,873 s each on 32 vCPUs (AMD EPYC, Intel Xeon).", "LDA single point with optical matrix elements, in VASP, 6 runs (208 atoms): 1,721 to 6,841 s each on 32 vCPUs (AMD EPYC, Intel Xeon)."]}